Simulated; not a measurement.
{"formula": "Ti6SiN4", "space_group": "Cmcm", "property": "optical response and colour of a metal", "method": {"name": "r²SCAN", "program": "dft", "known_error": "In our tests on 21 metals, its reflectance near 633 nm missed the measured one by 4 percentage points in the median, but by 19 to 28 in copper, TiN and AuAl₂, and in an earlier test by 38 in VN."}, "notes": ["The spectrum is that of independent particles, without local fields or spin–orbit coupling. The free electrons' damping isn't calculated, but taken as 0.1 eV. The transitions between bands are smeared by 0.1 eV, and their lifetimes, which would smooth peaks and dips, are left out.", "A reflectance is a flat surface's at normal incidence, and the colour is that of its mirror reflection in daylight. They and ε are means over polarisations. The film is free-standing and has that mean ε, and the sunlight is AM1.5G. The sphere is far smaller than the wavelength, and a value for a range is a mean over photon energy.", "The lowest plasmon is taken as the first energy at which ε₁ rises through zero with an ε₂ under 2, or under 5 if that zero is sharp. The strongest peak of energy loss can lie far higher. Over 8 eV ε₁ often grazes zero, so the plasmon can be many eV wide, and another zero could have counted. Its energy hasn't been tested against measurement."], "values": {"unscreened_plasma_energy_of_free_electrons_eV": 3.15, "least_unscreened_plasma_energy_over_polarisations_eV": 2.72, "polarisation_of_plasmon_and_onset": "along a", "lowest_plasmon_eV": 16.23, "interband_onset_eV": null, "reflectance_percent": {"450 nm": 52, "550 nm": 58, "633 nm": 60, "650 nm": 60}, "permittivity_at_633_nm": {"ε1": -5.2, "ε2": 21}, "interband_ε2": {"0.5 eV": 68, "0.75 eV": 54, "1 eV": 42, "1.25 eV": 28, "1.5 eV": 28, "2 eV": 20, "3 eV": 8.4, "5 eV": 7.9}, "plasmonic_quality_−ε1/ε2_at_633_nm": 0.25, "colour_CIELAB": {"L*": 81, "a*": -2, "b*": 6, "C*": 6}, "sunlight_absorbed_by_an_opaque_piece_percent": 40, "daylight_through_a_10_nm_film_percent": 24, "width_of_hyperbolic_range_eV": 0.0, "absorption_of_a_small_sphere_in_water_um2_per_um3": {"400 to 700 nm": 20, "700 to 1350 nm": 4.9}, "mean_interband_ε2_from_800_to_2500_nm": 42}, "structure": {"cell": {"a": 3.082, "b": 10.076, "c": 15.72}, "sites": [["Ti", "4a", 0, 0, 0], ["Ti", "4c", 0, 0.1411, 0.25], ["Ti", "8f", 0, 0.2768, 0.5818], ["Ti", "8f", 0, 0.4596, 0.1499], ["Si", "4c", 0, 0.8338, 0.25], ["N", "8f", 0, 0.0893, 0.1212], ["N", "8f", 0, 0.3616, 0.0384]], "relaxed_in": "r²SCAN", "starting_structure": "a calculated one from the Alexandria database"}, "ground_state": {"method": "r²SCAN", "program": "dft", "energy_above_hull_meV_per_atom": 35, "magnetic_order": "none"}, "notes_on_the_results": {"notes": ["The free electrons' plasma energy is 3.15 eV (3.6 along a, 2.7 along b and 3.0 along c). The plasmon is given for light polarised along a, where the crystal conducts best. That polarisation's ε₁ first rises through zero at 3.19 eV, but with an ε₂ of 8.9 that is too damped to count as a plasmon. The lowest zero that is sharp, or has little loss, is the plasmon at 16.23 eV.", "Up to 8 eV, the mean ε₂ of the transitions between bands has a local peak of 8.8 at 4.7 eV. For light polarised along a, the ε₂ of the transitions between bands is already over 1 at 0.3 eV, the lowest energy that is looked at, so no onset is given. A clear window, in which it stays under 1 just above the plasmon, is looked for only where the plasmon lies under 5 eV.", "At 633 nm, depending on the polarisation, it reflects 60% along a, 62% along b and 57% along c, a contrast of 5 points.", "Between 0.5 and 5 eV, a small sphere of it in water absorbs with its most prominent peak at 3.72 eV, where its cross-section for each volume is 48 μm² per μm³ and ε is −1.1 + 6.1i for the polarisation that absorbs most. The sphere's plasmon needs ε₁ near −3.5 and a small ε₂.", "From 2.84 eV to 3.27 eV, ε₁ is negative for one polarisation and positive for another, and that is the widest of several such stretches. But to count as hyperbolic it has to be larger in size than ε₂ in both, and no such range is 0.05 eV wide. Within that stretch it comes nearest at 3.00 eV, where ε is −1.5 + 8.6i along a, 1.9 + 9.3i along b and −4.1 + 7.6i along c."]}, "run_times": {"this_property": ["r²SCAN single point with independent-particle optics (22 atoms, 300 k-points, 140 empty bands): 17 min on 16 vCPUs (AMD EPYC)."]}}